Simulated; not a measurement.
{"formula": "K2SrCr2O8", "space_group": "R-3m", "property": "elastic stiffness", "method": {"name": "r²SCAN, from the stresses under strains of about 1% with the atoms relaxed, at 0 K", "program": "dft", "known_error": "In our tests of r²SCAN on semiconductors and insulators without moments, the bulk modulus was typically 6% from the measured one (167 crystals), and the shear modulus 4%, mostly too high (57)."}, "notes": ["The constants are the independent ones, in Voigt's notation, with x along a and y in the plane of a and b.", "The first three moduli are a polycrystal's, as Hill's means of Reuss's and Voigt's bounds, and they give the sound speeds and the Debye temperature. The hydrostatic bulk modulus is a single crystal's, in the limit of zero pressure. The minimum conductivity is Cahill's estimate of what vibrations alone would carry in the same solid fully disordered, at high temperature, and isn't the crystal's.", "An elastically stable crystal can still have unstable vibrations.", "The remaining notes are on the crystal's structure and ground state.", "In a chromate or an alkali metal's vanadate, the gap in r²SCAN can be too wide, as four were by 15 to 23% in our tests."], "structure": {"cell": {"a": 5.641, "c": 21.059}, "sites": [["K", "6c", 0, 0, 0.1986], ["Sr", "3a", 0, 0, 0], ["Cr", "6c", 0, 0, 0.4011], ["O", "6c", 0, 0, 0.3238], ["O", "18h", 0.1591, 0.8409, 0.5735]], "relaxed_in": "r²SCAN", "starting_structure": "a calculated one from the Materials Cloud three-dimensional crystals database, as copied in the data set Massive Atomic Diversity"}, "values": {"bulk_modulus_GPa": 45.9, "shear_modulus_GPa": 20.2, "young_modulus_GPa": 52.8, "poisson_ratio": 0.31, "elastically_stable": true, "elastic_constants_GPa": {"C11": 67.0, "C12": 35.6, "C13": 29.5, "C33": 91.9, "C44": 22.0, "C14": 0.1}, "density_g_per_cm3": 3.41, "hydrostatic_bulk_modulus_GPa": 45.6, "bulk_modulus_bounds_GPa": [45.6, 46.1], "shear_modulus_bounds_GPa": [19.7, 20.7], "universal_anisotropy_index": 0.27, "bulk_over_shear_modulus": 2.27, "young_moduli_along_x_y_z_GPa": [45.7, 45.7, 74.9], "linear_compressibilities_along_x_y_z_per_TPa": [8.12, 8.12, 5.67], "longitudinal_sound_speed_km_per_s": 4.62, "transverse_sound_speed_km_per_s": 2.43, "mean_sound_speed_km_per_s": 2.72, "debye_temperature_K": 329, "minimum_lattice_thermal_conductivity_W_per_m_K": 0.87}, "ground_state": {"method": "r²SCAN", "program": "dft", "energy_above_hull_meV_per_atom": 0, "magnetic_order": "none"}, "run_times": {"this_property": ["r²SCAN relaxation in a fixed cell for the elastic constants, 4 runs (13 atoms, 108 k-points, 5 steps): 12 to 18 s each on 16 vCPUs (AMD EPYC), summing to 60 s.", "r²SCAN relaxation in a fixed cell for the elastic constants (13 atoms, 108 k-points, 4 steps): 16 s on 4 vCPUs (AMD EPYC).", "Together these used 17 vCPU-minutes."]}}